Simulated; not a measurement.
{"formula": "RaPd2S4", "space_group": "P2_1/m", "property": "spin–orbit splittings at the band edges", "method": {"name": "r²SCAN with spin–orbit coupling", "program": "dft", "known_error": "In our tests on 11 semiconductors with no atom heavier than tellurium, r²SCAN's split-off energies were typically 5% under the measured ones (in Carrier and Wei, arXiv:cond-mat/0403409), while its gaps are usually too narrow, and its spin splittings have had only one test against measurement (Sakano et al., arXiv:1205.3005)."}, "notes": ["The bands, and so the gap, were made self-consistent with spin–orbit coupling, with no atom moved.", "The crystal has an inversion, which with time reversal keeps every level twofold, so no band's spins are split.", "Coordinates of k are in the reciprocal axes of the conventional cell.", "The remaining notes are on the crystal's structure and ground state.", "Nearly all the compounds of Ra from which the hull is built are copies of like elements' compounds, so a missing competing phase is likelier than usual.", "The gap in r²SCAN is typically 20 to 30% too narrow, by our tests."], "structure": {"cell": {"a": 6.855, "b": 6.868, "c": 7.383, "beta": 110.81}, "sites": [["Ra", "2e", 0.2784, 0.25, 0.4906], ["Pd", "2a", 0, 0, 0], ["Pd", "2e", 0.5149, 0.25, 0.0106], ["S", "2e", 0.0211, 0.25, 0.7905], ["S", "2e", 0.7907, 0.25, 0.5146], ["S", "4f", 0.3655, 0.4966, 0.1362]], "relaxed_in": "r²SCAN", "starting_structure": "a guess, made by putting other elements into another crystal's structure, with its cell estimated from like compounds, by learned potentials and a fit to DFT's volumes"}, "values": {"r²SCAN_gap_without_the_coupling_eV": 1.11, "r²SCAN_gap_with_the_coupling_eV": 1.11, "valence_top_at": "near k = (0.5, 0.01, 0)", "conduction_bottom_at": "zone-boundary point k = (0.5, 0, −0.5)", "valence_spin_splitting_meV": 0, "valence_spin_splitting_coefficient_α_eV_Å": 0, "conduction_spin_splitting_meV": 0, "conduction_spin_splitting_coefficient_α_eV_Å": 0}, "ground_state": {"method": "r²SCAN", "program": "dft", "energy_above_hull_meV_per_atom": 0, "magnetic_order": "none"}, "notes_on_the_results": {"notes": ["Without the coupling, neither edge is a threefold level that lies clear of the other bands, so no split-off energy is given."]}, "run_times": {"this_property": ["r²SCAN+SOC single point with band energies (14 atoms, 36 k-points, with a search for the band edges over many further k-points): 15 min on 16 vCPUs (Intel Xeon)."]}}